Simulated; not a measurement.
{"formula": "ZrP2", "space_group": "Pnma", "property": "relaxed structure and formation energy", "method": {"name": "r²SCAN", "program": "dft", "known_error": "On compounds other than oxides and halides in our tests, it missed measured formation enthalpies by 0.06 eV per atom and volumes by 1.6% on average. Its competing phases and elements may have used one too. Put on one zero, their energies agreed within 0.13 meV per atom in nine of ten, but about one magnetic run in fifty ended in another state."}, "notes": ["A learned potential took the relaxation's first steps, and DFT finished it. No distortion of lower symmetry was looked for, except any that an order of spins or orbitals brings, so the crystal may be unstable against one.", "The hull is built from a list of measured and predicted phases of these elements, in the same method. Most of those were relaxed by a learned potential and then loosely by DFT, which in a few left the potential's cell as it was.", "In our tests the cohesive energies of 22 transition metals missed by 0.4 eV per atom on average, and a compound carries its elements' errors in proportion.", "The states at the Fermi level are averaged over about 0.1 eV.", "A label such as P1 counts that element's sites, in the structure's order.", "The formation energy is relative to ω-Zr (lower in r²SCAN than its usual form) and black P (measured enthalpies usually start from red P or else from white P, which lies higher)."], "structure": {"cell": {"a": 6.516, "b": 3.526, "c": 8.794}, "sites": [["Zr", "4c", 0.2186, 0.25, 0.1623], ["P", "4c", 0.097, 0.25, 0.8545], ["P", "4c", 0.108, 0.25, 0.4606]], "relaxed_in": "r²SCAN", "before_relaxation": {"source": "a measured one from the Crystallography Open Database", "space_group": "Pnma", "cell": {"a": 6.505, "b": 3.517, "c": 8.757}, "sites": [["Zr", "4c", 0.2196, 0.25, 0.1628], ["P", "4c", 0.0951, 0.25, 0.8554], ["P", "4c", 0.1092, 0.25, 0.4604]]}}, "values": {"formation_energy_eV_per_atom": -1.085, "energy_above_hull_meV_per_atom": 0, "cohesive_energy_eV_per_atom": 5.24, "band_gap_eV": 0.0, "states_at_fermi_level_per_eV_per_atom": 0.13, "unenhanced_sommerfeld_coefficient_mJ_per_K2_per_mol_of_atoms": 0.3, "density_g_per_cm3": 5.03, "volume_Å3_per_atom": 16.84, "magnetic_order": "none", "dimensions_of_bonding": 3, "is_polar": false, "nearest_neighbours_Å": {"P–P": 2.36, "Zr–P": 2.71}, "neighbours": {"Zr": "9 P at 2.71 to 2.82 Å", "P1": "5 Zr (2 at 2.71, 2 at 2.72 and 1 at 2.82 Å) and 2 P at 2.77 Å", "P2": "4 P (2 at 2.36 and 2 at 2.77 Å, the nearest two 97° apart) and 4 Zr (1 at 2.72, 2 at 2.74 and 1 at 2.76 Å)"}, "shortest_distances_of_other_pairs_Å": {"Zr–Zr": 3.53}, "lowest_mixture_of_other_formulas": [{"formula": "ZrP", "space_group": "P6_3/mmc", "share_of_atoms": 0.667, "formation_energy_eV_per_atom": -1.557, "structure_is_from": "the Materials Project"}, {"formula": "P", "space_group": "P2/c", "share_of_atoms": 0.333, "formation_energy_eV_per_atom": -0.02, "lies_below_the_elements_reference": true}], "energy_above_that_mixture_meV_per_atom": -40}, "measured": ["Measured at an unlisted temperature: a = 6.505 Å, b = 3.517 Å and c = 8.757 Å (Zeitschrift für Kristallographie 209, 370, 1994; COD 8104001). The relaxed volume is 0.8% larger. In the measured cell, the relaxed fractional coordinates put every atom within 0.02 Å of its measured place.", "Measured: density 5.098 g/cm³ (X-ray).", "Measured: volume 16.69 Å³/atom (diffraction)."], "notes_on_the_results": {"notes": ["Through its 9 P, Zr shares faces with 4 Zr, edges with 8 Zr, and corners with 4 Zr.", "Learned potentials relaxed some other structures of this formula and put them higher, and DFT didn't calculate them. The nearest is in space group Pnnm, and is estimated to lie about 95 meV per atom higher.", "The relaxed crystal is itself among the listed phases, one from the Materials Project, and the Materials Project or the COD lists a sample in its space group.", "No lower state came from starting with parallel spins.", "It has no gap, as the valence and conduction bands overlap, by at least 0.53 eV."]}, "run_times": {"relaxation_and_ground_state": ["r²SCAN single point, 5 runs (12 atoms): from 9 s (168 k-points, light settings) to 24 s (420 k-points) on 4 vCPUs, summing to 66 s.", "r²SCAN relaxation (12 atoms, 192 k-points, 6 steps): 6 s on 16 vCPUs (AMD EPYC).", "r²SCAN single point with band energies (12 atoms, 240 k-points, bands at 212 k-points): 9 s on 16 vCPUs (AMD EPYC).", "r²SCAN single point with band energies (12 atoms, 240 k-points, bands at 627 k-points): 3 s on one H100 GPU.", "r²SCAN single point with band energies, 2 runs (12 atoms, 240 k-points): 10 s (bands at 35 k-points) and 14 s (bands at 15 k-points) on 4 vCPUs.", "Together these used 10 vCPU-minutes and 3 s of an H100."]}}